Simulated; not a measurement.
{"formula": "ZrNi2Pt", "space_group": "Cmcm", "property": "electric field gradients and quadrupole couplings", "method": {"name": "r²SCAN", "program": "our DFT code", "known_error": "These runs use's own PAW data, which differ from the ground state's."}, "notes": ["The gradients are for atoms at rest. Vzz is the tensor's principal value of largest size. A coupling is the size of eQVzz/h, for the isotope's tabulated quadrupole moment Q (Stone, IAEA, INDC(NDS)-0833, 2021).", "Spin–orbit coupling is left out, which can move the gradients at and beside Pt. In our tests it moved some heavy elements' by next to nothing, and Bi's in Bi₂Se₃ by over half.", "We haven't compared a gradient at Pt with measurement, so the known error doesn't cover it."], "caution": "Some of these results are doubtful; see the notes after them.", "structure": {"cell": {"a": 5.49, "b": 9.282, "c": 4.412}, "sites": [["Zr", "4c", 0, 0.1607, 0.25], ["Ni", "8g", 0.2388, 0.4212, 0.25], ["Pt", "4c", 0, 0.6594, 0.25]], "relaxed_in": "r²SCAN", "starting_structure": "a guess, made by putting other elements into another crystal's structure, and relaxing or resizing it with learned potentials"}, "values": {"sites": {"Zr": {"Vzz_1e21_V_per_m2": -3.12, "asymmetry": 0.31, "isotope": "91Zr", "quadrupole_coupling_size_MHz": 13.3, "highest_NQR_line_MHz": 3.91}, "Ni": {"Vzz_1e21_V_per_m2": 2.94, "asymmetry": 0.72, "isotope": "61Ni", "quadrupole_coupling_size_MHz": 11.5, "highest_NQR_line_MHz": 6.24}, "Pt": {"Vzz_1e21_V_per_m2": 17.0, "asymmetry": 0.51, "Vzz_axis": "along a (towards a neighbouring Zr)"}}}, "ground_state": {"method": "r²SCAN", "program": "our DFT code", "energy_above_hull_meV_per_atom": 0, "magnetic_order": "none"}, "notes_on_the_results": {"notes": ["By Löwdin's projections in our DFT code, Pt's d orbitals hold 8.98 electrons, and dxy + dx²−y² − (dxz + dyz)/2 − dz² is +0.02, with z along the axis of Vzz. These counts move charge from anions to cations, so they compare only between sites with like neighbours, and to about 0.03 electron. A positive imbalance makes Vzz more positive, but uneven p orbitals, which aren't counted, often outweigh it.", "The gradient at Pt is what is left of large parts that cancel.", "The gradient at Ni is less sure than the known error says. In our repeats of gradients over 0.3 × 10²¹ V/m² that passed our other checks, our DFT code's and VASP's sizes differed by over a quarter at 17 of 48 sites of Ni, against 4% of the sites of most other elements.", "At Zr and Ni, a coarser mesh of k-points may change the gradient by up to a quarter, or by 0.04 × 10²¹ V/m² where it is small."]}, "run_times": {"this_property": ["Our DFT code, r²SCAN single point with electric field gradients (8 atoms, 3,510 k-points): 3.1 min on 4 vCPUs (Intel Xeon).", "Our DFT code, r²SCAN single point with electric field gradients on a coarser k-mesh as a check (8 atoms, 1,728 k-points): 1.9 min on 4 vCPUs (Intel Xeon).", "Our DFT code, r²SCAN single point (8 atoms, 768 k-points): 39 s on 4 vCPUs (AMD EPYC).", "Together these used 23 vCPU-minutes."]}}